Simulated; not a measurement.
{"formula": "MgTa2O6", "space_group": "Pbcn", "property": "point defect", "of": {"defect": "O vacancy", "site": ["O", "8d", 0.0793, 0.1155, 0.5902]}, "method": {"name": "HSE06 supercell at one k-point, with the atoms held where r²SCAN left them after a search in PBEsol, and corrected for its size", "program": "VASP 6.6.1, with our DFT code for the band gap and the permittivities, and pydefect 0.10.1 for the correction", "known_error": "Seven anion vacancies' levels were 0.5 eV from measured ones on average."}, "notes": ["Charges from +2 to −2 were calculated, in a supercell of 144 atoms whose images lie 11.4 Å apart. There, at one mean-value k-point, away from Γ, VASP relaxed twelve defect structures with PBEsol, and then, with r²SCAN, the best at each charge that the defect held. A relaxation stops, often at its first step in the second functional, once it is predicted to gain under 4 meV more in the first or 8 meV in the second, and that gain is counted. One that runs out of steps may have up to 50 meV left. The size correction (after Kumagai and Oba) uses a static permittivity of 12 to 24 by axis. Of three sites it is on the one that is lowest at a charge of +2, by 0.53 and 0.82 eV in PBEsol. Its other charges were started only there, and on another site its levels may differ.", "The remaining notes are on the crystal's structure and ground state.", "In a wide-gap oxide of Ti, V, Nb, Ta, Mo or W, the gap in r²SCAN is typically 0 to 15% below the measured edge of absorption, by our tests."], "caution": "Some of these results are doubtful; see the notes after them.", "values": {"host_band_gap_eV": 5.76, "stable_charges": [2, 1, 0, -1], "transition_levels": [{"charges": "+2/+1", "above_valence_band_eV": 4.05, "below_conduction_band_eV": 1.7}, {"charges": "+1/0", "above_valence_band_eV": 4.41, "below_conduction_band_eV": 1.35}, {"charges": "0/-1", "above_valence_band_eV": 5.42, "below_conduction_band_eV": 0.34}]}, "structure": {"cell": {"a": 14.19, "b": 5.713, "c": 5.038}, "sites": [["Mg", "4c", 0, 0.1606, 0.25], ["Ta", "8d", 0.1598, 0.3215, 0.7424], ["O", "8d", 0.0793, 0.1155, 0.5902], ["O", "8d", 0.0962, 0.3952, 0.0712], ["O", "8d", 0.2442, 0.3745, 0.4176]], "relaxed_in": "r²SCAN", "starting_structure": "a guess, made by putting other elements into another crystal's structure, and relaxing or resizing it with learned potentials"}, "ground_state": {"method": "r²SCAN", "program": "our DFT code", "energy_above_hull_meV_per_atom": 0, "magnetic_order": "none"}, "notes_on_the_results": {"notes": ["VASP then ran HSE06 on four of the defect's structures and on the perfect cell, with the atoms held. Those are the states that were stable in r²SCAN or might become so, and the hybrid hasn't tested any other charge. The valence-band top is the perfect cell's highest level, moved by r²SCAN's step from its k-point to the true top, and the gap of 5.8 eV is HSE06's by our DFT code. These values leave out spin–orbit coupling, which narrows the ground state's gap by 0.03 eV.", "As the Fermi level rises through the gap, the defect's charge goes from +2 to +1, then 0, then −1. (+2/+1) lies 4.05 eV above the valence-band top and 1.70 eV below the conduction-band bottom. (+1/0) lies 4.41 eV above the valence-band top and 1.35 eV below the conduction-band bottom. (0/−1) lies 5.42 eV above the valence-band top and 0.34 eV below the conduction-band bottom.", "Counting from the valence-band top, the study from r²SCAN's energies, in the same gap, has (+2/+1) at 3.95 eV; (+1/0) at 4.42 eV; (0/−1) at 5.28 eV.", "At a charge of +2, its nearest Ta (at first 1.81 Å away) moves about 0.5 Å outwards, and its 2 nearest Mg (at first 2.07 to 2.10 Å away) move about 0.25 Å outwards. At a charge of +1, with one unpaired electron and 68% of the atoms' spin on one Ta, its nearest Ta (at first 1.81 Å away) moves about 0.2 Å outwards, and its 2 nearest Mg (at first 2.07 to 2.10 Å away) move about 0.1 Å outwards. At a charge of 0, its nearest Ta (at first 1.81 Å away) moves about 0.15 Å inwards, and its 2 nearest Mg (at first 2.07 to 2.10 Å away) move by under 0.05 Å on average. At a charge of −1, with one unpaired electron and 77% of the atoms' spin on two Ta, its nearest Ta (at first 1.81 Å away) moves about 0.2 Å inwards, and its 2 nearest Mg (at first 2.07 to 2.10 Å away) move about 0.05 Å inwards.", "In the study in r²SCAN, the last electron at a charge of −1 is bound hardly more deeply, if at all, than one that traps itself in the perfect crystal, which gains 0.62 eV with its self-interaction avoided. So it may belong or pass to the host, and that charge may not be stable. In such a compound of Ta, HSE06's gap may be too wide as well as too narrow, and the levels' depths err with it."]}, "run_times": {"this_property": ["Our DFT code, r²SCAN single point (36 atoms, 24 k-points): 12 s on 4 vCPUs (Intel Xeon).", "Our DFT code, HSE06 single point with band energies (36 atoms, 18 k-points, bands at 2 k-points): 74 s on 16 vCPUs (AMD EPYC).", "Our DFT code, r²SCAN single point with band energies (36 atoms, 50 k-points, bands at 4 k-points): 5 s on 16 vCPUs (AMD EPYC).", "Our DFT code, r²SCAN DFPT Γ-point phonons, permittivity and Born charges with their ground state (36 atoms, 24 k-points, further k-points of its own for the field's response): 77 s on 16 vCPUs (AMD EPYC).", "pydefect, finite-size charge corrections, 17 runs: 2 s each on 4 vCPUs, summing to 34 s.", "Its runs, timed or not, include those on the perfect crystal, and the semilocal search for the defect's structures."]}}